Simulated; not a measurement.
{"formula": "Ta4Co4Si7", "space_group": "I4/mmm", "property": "relaxed structure and formation energy", "method": {"name": "r²SCAN", "program": "dft", "known_error": "On magnetic metals in our tests, it missed measured formation enthalpies by 0.08 eV per atom and volumes by 2% on average. Its competing phases and elements may have used one too. Put on one zero, their energies agreed within 0.13 meV per atom in nine of ten, but about one magnetic run in fifty ended in another state."}, "notes": ["A learned potential took the relaxation's first steps, and DFT finished it. No distortion of lower symmetry was looked for, except any that an order of spins or orbitals brings, so the crystal may be unstable against one.", "The values with spin–orbit coupling rest on a further run, with no atom moved and the spins started along c. All the others leave it out.", "The hull is built from a list of measured and predicted phases of these elements, in the same method. Most of those were relaxed by a learned potential and then loosely by DFT, which in a few left the potential's cell as it was.", "In our tests the cohesive energies of 22 transition metals missed by 0.4 eV per atom on average, and a compound carries its elements' errors in proportion.", "The states at the Fermi level are averaged over about 0.1 eV.", "A label such as Ta1 counts that element's sites, in the structure's order.", "The formation energy is relative to bcc Ta, ferromagnetic fcc Co (lower in r²SCAN than its usual form) and diamond Si.", "Our list of phases has no other structure of this formula, so none was compared.", "r²SCAN puts the magnetic metals Cr, Fe and Co too low in energy beside many of their compounds, so one that has been made can seem unstable, most of all where that element is among its competing phases. In our tests, the formation energies of CoSb, Co₂P, Zr₂Co, HfCo₂, FeGe, FeSi and Cr₃Si lay about 0.1 to 0.2 eV per atom above measured ones, but those of Pt's alloys with Cr or Fe (CrPt₃, FePt, FePt₃ and Fe₃Pt) lay about as far below."], "caution": "Some of these results are doubtful; see the notes after them.", "structure": {"cell": {"a": 12.452, "c": 4.933}, "sites": [["Ta", "8h", 0.3663, 0.3663, 0], ["Ta", "8i", 0.1905, 0, 0], ["Co", "16k", 0.1489, 0.6489, 0.25], ["Si", "4e", 0, 0, 0.2509], ["Si", "8h", 0.2092, 0.2092, 0], ["Si", "8i", 0.4055, 0, 0], ["Si", "8j", 0.2007, 0.5, 0]], "relaxed_in": "r²SCAN", "before_relaxation": {"source": "a calculated one from the Materials Project", "space_group": "I4/mmm", "cell": {"a": 12.547, "c": 4.98}, "sites": [["Ta", "8h", 0.3663, 0.3663, 0], ["Ta", "8i", 0.1899, 0, 0], ["Co", "16k", 0.1486, 0.6486, 0.25], ["Si", "4e", 0, 0, 0.2512], ["Si", "8h", 0.2089, 0.2089, 0], ["Si", "8i", 0.4054, 0, 0], ["Si", "8j", 0.2035, 0.5, 0]]}}, "values": {"formation_energy_eV_per_atom": -0.583, "energy_above_hull_meV_per_atom": 0, "cohesive_energy_eV_per_atom": 6.14, "band_gap_eV": 0.0, "states_at_fermi_level_per_eV_per_atom": 0.43, "unenhanced_sommerfeld_coefficient_mJ_per_K2_per_mol_of_atoms": 1.01, "density_g_per_cm3": 10.04, "volume_Å3_per_atom": 12.75, "magnetic_order": "antiferromagnetic", "kind_of_order_is_decided_in_this_method": false, "net_moment_μB_per_formula_unit": 0.0, "formation_energy_with_spin_orbit_eV_per_atom": -0.582, "band_gap_with_spin_orbit_eV": 0.0, "states_at_fermi_level_with_spin_orbit_per_eV_per_atom": 0.44, "dimensions_of_bonding": 3, "is_polar": false, "nearest_neighbours_Å": {"Co–Si": 2.28, "Si–Si": 2.35, "Ta–Si": 2.62}, "neighbours": {"Ta1 and Ta2": "7 Si at 2.62 to 2.81 Å, 4 Co at 2.98 to 2.99 Å and 6 Ta at 3.06 to 3.35 Å", "Co": "6 Si (2 at 2.28, 2 at 2.32 and 2 at 2.33 Å), 2 Co at 2.47 Å and 4 Ta (2 at 2.98 and 2 at 2.99 Å) [distorted icosahedron]", "Si1": "2 Si at 2.46 and 2.48 Å and 8 Ta (4 at 2.66 and 4 at 2.68 Å)", "Si2": "4 Co at 2.28 Å and 5 Ta (2 at 2.62, 1 at 2.77 and 2 at 2.80 Å)", "Si3": "4 Co at 2.33 Å, 5 Si (1 at 2.35, 2 at 2.76 and 2 at 2.80 Å) and 1 Ta at 2.68 Å", "Si4": "4 Co at 2.32 Å, 4 Ta (2 at 2.65 and 2 at 2.81 Å) and 4 Si (2 at 2.76 and 2 at 2.80 Å) [distorted icosahedron]"}, "lowest_mixture_of_other_formulas": [{"formula": "TaCoSi", "space_group": "Pnma", "share_of_atoms": 0.6, "formation_energy_eV_per_atom": -0.676, "structure_is_from": "the Materials Project"}, {"formula": "CoSi2", "space_group": "Fm-3m", "share_of_atoms": 0.2, "formation_energy_eV_per_atom": -0.401, "structure_is_from": "the Materials Project"}, {"formula": "TaSi2", "space_group": "P6_422", "share_of_atoms": 0.2, "formation_energy_eV_per_atom": -0.46, "structure_is_from": "the Materials Project"}], "energy_above_that_mixture_meV_per_atom": -5}, "notes_on_the_results": {"notes": ["The relaxed crystal is itself among the listed phases, one from the Materials Project, and the Materials Project or the COD lists a sample in its space group.", "The magnetic order is undecided, since the lowest states are too close to rank with confidence. DFT often gives a metal weak moments that the real one lacks, so this one's may not be real."]}, "run_times": {"relaxation_and_ground_state": ["r²SCAN single point, 30 runs: from 22 s (30 atoms, 81 k-points, light settings) to 15 min (30 atoms, 81 k-points, spin-polarised, light settings) on 4 vCPUs, summing to 94 min.", "r²SCAN single point, 3 runs (30 atoms, 81 k-points, spin-polarised, light settings): 4 to 5 s each on one H100 GPU, summing to 15 s.", "r²SCAN relaxation (30 atoms, 160 k-points, 6 steps): 4 s on one H100 GPU.", "r²SCAN relaxation (30 atoms, 320 k-points, spin-polarised, 4 steps): 86 s on 16 vCPUs (AMD EPYC).", "r²SCAN single point with band energies (30 atoms, 320 k-points, bands at 121 k-points, spin-polarised): 69 s on 16 vCPUs (Intel Xeon 6975P-C).", "r²SCAN single point with density of states (30 atoms, 81 k-points, 648-point k-mesh for the density of states, spin-polarised): 41 s on 16 vCPUs (Intel Xeon).", "r²SCAN+SOC single point with density of states (30 atoms, 81 k-points, 648-point k-mesh for the density of states): 15 min on 16 vCPUs (Intel Xeon).", "Together these used 11 vCPU-hours and 19 s of an H100."]}}